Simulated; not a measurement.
{"formula": "TlCdI3", "space_group": "Pnma", "property": "band gap", "method": {"name": "HSE06, without phonons or spin–orbit coupling, but for the values that name the coupling", "program": "dft", "known_error": "In our tests on ten halides of Tl or Pb, HSE06 without spin–orbit coupling missed the measured gap by 0.3 eV on average, either way."}, "notes": ["HSE06's band edges were sought on its k-mesh, at points where the ground state's bands lie at or near their edges, and where its own levels pointed to a narrower gap. So a place that symmetry doesn't fix is usually taken from those bands, and is only rough.", "The change that spin–orbit coupling makes to the gap is from HSE06 made self-consistent with it.", "HSE06's band edges weren't searched for again with the coupling, so its gap with that may really be narrower.", "In our tests on five halides of Tl or Pb, HSE06's gap with the coupling was 0.4 to 1.0 eV narrower than the measured one.", "Coordinates of k are in the reciprocal axes of the conventional cell."], "caution": "The crystal's structure or ground state is in some doubt; see the notes after the results.", "values": {"band_gap_eV": 2.82, "gap_type": "indirect", "valence_top_at": "Γ", "conduction_bottom_at": "near k = (0, 0.44, 0.5)", "least_direct_gap_eV": 2.92, "least_direct_gap_at": "near k = (0, 0, 0.37)", "band_gap_with_spin_orbit_eV": 2.56, "least_direct_gap_with_spin_orbit_eV": 2.69}, "structure": {"cell": {"a": 10.08, "b": 4.394, "c": 16.24}, "sites": [["Tl", "4c", 0.0596, 0.25, 0.176], ["Cd", "4c", 0.333, 0.25, 0.9444], ["I", "4c", 0.2087, 0.25, 0.7846], ["I", "4c", 0.3377, 0.25, 0.5106], ["I", "4c", 0.477, 0.25, 0.1078]], "relaxed_in": "r²SCAN+rVV10", "starting_structure": "a calculated one from the Materials Project"}, "ground_state": {"method": "r²SCAN+rVV10", "program": "dft", "energy_above_hull_meV_per_atom": 2, "band_gap_eV": 2.41, "band_gap_with_spin_orbit_eV": 2.16, "magnetic_order": "none"}, "notes_on_the_results": {"notes": ["The remaining notes are on the crystal's structure and ground state.", "Learned potentials relaxed some other structures of this formula and put them higher, and DFT didn't calculate them, so one may still be lower.", "The ground state's band edges weren't searched for again with spin–orbit coupling, so its gap with that may be too wide."]}, "run_times": {"this_property": ["HSE06 single point with band energies (20 atoms, 20 k-points, bands at 9 k-points): 40 s on 32 vCPUs (AMD EPYC).", "HSE06 single point with band energies (20 atoms, 6 k-points, bands at 3 k-points): 27 s on 16 vCPUs (AMD EPYC).", "HSE06+SOC single point with band energies (20 atoms, 6 k-points, bands at 3 k-points): 2.4 min on 32 vCPUs (AMD EPYC).", "Together these used 1.8 vCPU-hours."]}}